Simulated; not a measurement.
{"formula": "Rb2HgI4", "space_group": "P2_1/m", "property": "electric field gradients and quadrupole couplings", "method": {"name": "r²SCAN+rVV10", "program": "dft", "known_error": "These runs use's own PAW data, which differ from the ground state's."}, "notes": ["The gradients are for atoms at rest. Vzz is the tensor's principal value of largest size. A coupling is the size of eQVzz/h, for the isotope's tabulated quadrupole moment Q (Stone, IAEA, INDC(NDS)-0833, 2021). A site's number counts its element's sites in the structure's order.", "Spin–orbit coupling is left out, which can move the gradients at and beside Hg and I. In our tests it moved some heavy elements' by next to nothing, and Bi's in Bi₂Se₃ by over half.", "We haven't compared a gradient at Hg with measurement, so the known error doesn't cover it.", "The remaining notes are on the crystal's structure and ground state.", "The gap of a halide in r²SCAN+rVV10 is typically 25 to 35% too narrow, by our tests.", "With spin–orbit coupling a gap in r²SCAN+rVV10 is usually too narrow, so it needn't be nearer the real one than the gap without."], "structure": {"cell": {"a": 8.068, "b": 8.185, "c": 9.914, "beta": 108.11}, "sites": [["Rb", "2e", 0.2293, 0.25, 0.0572], ["Rb", "2e", 0.2468, 0.25, 0.5629], ["Hg", "2e", 0.7766, 0.25, 0.1964], ["I", "2e", 0.5879, 0.25, 0.3903], ["I", "2e", 0.59, 0.25, 0.9061], ["I", "4f", 0.0164, 0.5127, 0.2586]], "relaxed_in": "r²SCAN+rVV10", "starting_structure": "a calculated one, made by putting other elements into a structure from the Materials Project or the Crystallography Open Database and relaxing it with the learned potential PET-OMat"}, "values": {"sites": {"Rb1": {"Vzz_1e21_V_per_m2": -1.73, "asymmetry": 0.65, "isotope": "87Rb", "quadrupole_coupling_size_MHz": 5.57, "highest_NQR_line_MHz": 2.97}, "Rb2": {"Vzz_1e21_V_per_m2": -1.19, "asymmetry": 0.22, "isotope": "87Rb", "quadrupole_coupling_size_MHz": 3.83, "highest_NQR_line_MHz": 1.93}, "Hg": {"Vzz_1e21_V_per_m2": 4.01, "asymmetry": 0.32, "Vzz_axis": "along b", "isotope": "201Hg", "quadrupole_coupling_size_MHz": 37.5, "highest_NQR_line_MHz": 19.1}, "I1": {"Vzz_1e21_V_per_m2": 47.7, "asymmetry": 0.08, "isotope": "127I", "quadrupole_coupling_size_MHz": 794, "highest_NQR_line_MHz": 238}, "I2": {"Vzz_1e21_V_per_m2": 47.4, "asymmetry": 0.02, "isotope": "127I", "quadrupole_coupling_size_MHz": 788, "highest_NQR_line_MHz": 236}, "I3": {"Vzz_1e21_V_per_m2": 38.0, "asymmetry": 0.02, "isotope": "127I", "quadrupole_coupling_size_MHz": 633, "highest_NQR_line_MHz": 190}}}, "ground_state": {"method": "r²SCAN+rVV10", "program": "dft", "energy_above_hull_meV_per_atom": 4, "magnetic_order": "none"}, "run_times": {"this_property": ["r²SCAN+rVV10 single point with electric field gradients (14 atoms, 72 k-points): 2.8 min on 4 vCPUs (Intel Xeon)."]}}